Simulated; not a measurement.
{"formula": "Mg5Ag4In4", "space_group": "I4/m", "property": "electric field gradients and quadrupole couplings", "method": {"name": "r²SCAN", "program": "dft", "known_error": "In our tests on 74 crystals, 83 quadrupole couplings of various elements lay typically 10% from the measured ones, and within 25% four times in five, though small ones can be far off."}, "notes": ["The gradients are for atoms at rest. Vzz is the tensor's principal value of largest size. A coupling is the size of eQVzz/h, for the isotope's tabulated quadrupole moment Q (Stone, IAEA, INDC(NDS)-0833, 2021). A site's number counts its element's sites in the structure's order.", "Spin–orbit coupling is left out, which can move the gradients at and beside In. In our tests it moved some heavy elements' by next to nothing, and Bi's in Bi₂Se₃ by over half."], "caution": "Some of these results are doubtful; see the notes after them.", "structure": {"cell": {"a": 10.926, "c": 4.645}, "sites": [["Mg", "2a", 0, 0, 0], ["Mg", "8h", 0.313, 0.4141, 0], ["Ag", "8h", 0.0992, 0.2318, 0], ["In", "8h", 0.124, 0.6316, 0]], "relaxed_in": "r²SCAN", "starting_structure": "a calculated one from the Alexandria database"}, "values": {"sites": {"Mg1": {"Vzz_1e21_V_per_m2": 1.0, "asymmetry": 0.0, "isotope": "25Mg", "quadrupole_coupling_size_MHz": 4.8, "highest_NQR_line_MHz": 1.44}, "Mg2": {"Vzz_1e21_V_per_m2": -0.34, "asymmetry": 0.49, "isotope": "25Mg", "quadrupole_coupling_size_MHz": 1.62, "highest_NQR_line_MHz": 0.464}, "Ag": {"Vzz_1e21_V_per_m2": -2.79, "asymmetry": 0.49}, "In": {"Vzz_1e21_V_per_m2": 12.6, "asymmetry": 0.12, "Vzz_axis": "at right angles to c", "isotope": "115In", "quadrupole_coupling_size_MHz": 236, "highest_NQR_line_MHz": 39.2}}}, "ground_state": {"method": "r²SCAN", "program": "dft", "energy_above_hull_meV_per_atom": 83, "magnetic_order": "none"}, "notes_on_the_results": {"notes": ["Among the atoms of In, Vzz lies along 2 different directions.", "By Löwdin's projections, In's p orbital along the axis of Vzz holds 0.71 electrons, and the two across it 0.93 each on average. These counts move charge from anions to cations, so they compare only between sites with like neighbours, and to about 0.03 electron. In our tests such counts followed large changes of a gradient, but not always those of about 10%.", "At Mg1, Mg2 and Ag, a coarser mesh of k-points may change the gradient by up to a quarter, or by 0.04 × 10²¹ V/m² where it is small."]}, "run_times": {"this_property": ["r²SCAN single point with electric field gradients, 2 runs (13 atoms): 9 s (375 k-points) and 12 s (648 k-points) on 16 vCPUs.", "r²SCAN single point (13 atoms, 375 k-points): 16 s on 16 vCPUs (Intel Xeon).", "Together these used 9.9 vCPU-minutes."]}}